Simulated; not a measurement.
{"formula": "AuAl7", "space_group": "Fm-3m", "property": "Mössbauer parameters", "of": {"nucleus": "197Au"}, "method": {"name": "r²SCAN", "program": "dft", "known_error": "In our tests on ten salts, and no alloy, its splittings missed the measured ones by 0.4 mm/s on average, and by as much where they were small."}, "notes": ["The parameters are for atoms at rest. They are calculated with harder PAW data than usual. Velocities are for the γ ray of 77.3 keV.", "The line was fitted to shifts from −1.47 to +2.45 mm/s, so one outside that range may be further off.", "The values leave out spin–orbit coupling."], "structure": {"cell": {"a": 7.984}, "sites": [["Au", "4a", 0, 0, 0], ["Al", "4b", 0.5, 0.5, 0.5], ["Al", "24d", 0, 0.25, 0.25]], "relaxed_in": "r²SCAN", "starting_structure": "a calculated one from the Alexandria database"}, "values": {"sites": {"Au": {"isomer_shift_mm_per_s": null, "quadrupole_splitting_mm_per_s": 0}}}, "ground_state": {"method": "r²SCAN", "program": "dft", "energy_above_hull_meV_per_atom": 110, "magnetic_order": "none"}, "notes_on_the_results": {"notes": ["At Au the isomer shift comes out as +4.15 mm/s.", "By Löwdin's projections, Au's d orbitals hold 9.52 electrons. These counts move charge from anions to cations, so they compare only between sites with like neighbours, and to about 0.03 electron.", "The isomer shift is against a source in Pt, from the density at the nucleus by a straight line that is fitted to the measured shifts of 12 sites. It misses those by nearly a fifth of their range, so the shift isn't given as a value."]}, "run_times": {"this_property": ["r²SCAN single point with electric field gradients, 2 runs (8 atoms, 800 eV cutoff): 20 s (11×11×11 k-mesh) and 34 s (15×15×15 k-mesh) on 4 vCPUs (AMD EPYC).", "r²SCAN single point (8 atoms, 9×9×9 k-mesh): 4 s on 4 vCPUs (AMD EPYC).", "Together these used 3.9 vCPU-minutes."]}}